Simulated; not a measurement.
{"formula": "Ra5HO4", "space_group": "C2/m", "property": "relaxed structure and formation energy", "method": {"name": "r²SCAN", "program": "dft", "known_error": "On oxides and halides in our tests, it missed measured formation enthalpies by 0.07 eV per atom and volumes by 1% on average."}, "notes": ["A learned potential took the relaxation's first steps, and DFT finished it. No distortion of lower symmetry was looked for, except any that an order of spins or orbitals brings, so the crystal may be unstable against one.", "The values with spin–orbit coupling rest on a further run, with no atom moved. All the others leave it out.", "The hull is built from a list of measured and predicted phases of these elements, in the same method. Most of those were relaxed by a learned potential and then loosely by DFT, which in a few left the potential's cell as it was.", "The states at the Fermi level are averaged over about 0.1 eV.", "A label such as Ra1 counts that element's sites, in the structure's order.", "The formation energy is relative to bcc Ra, O₂ molecules and H₂ molecules.", "Our list of phases has no other structure of this formula, so none was compared.", "Nearly all the compounds of Ra from which the hull is built are copies of like elements' compounds, so a missing competing phase is likelier than usual.", "Radium has no stable isotope, so this crystal is radioactive."], "structure": {"cell": {"a": 13.513, "b": 4.038, "c": 10.001, "beta": 119.83}, "sites": [["Ra", "2a", 0, 0, 0], ["Ra", "4i", 0.2053, 0, 0.8094], ["Ra", "4i", 0.3953, 0, 0.6104], ["O", "4i", 0.1989, 0, 0.3065], ["O", "4i", 0.3965, 0, 0.0978], ["H", "2c", 0, 0, 0.5]], "relaxed_in": "r²SCAN", "before_relaxation": {"source": "a guess, made by putting other elements into another crystal's structure, with its cell estimated from like compounds, by learned potentials and a fit to DFT's volumes", "space_group": "C2/m", "cell": {"a": 13.609, "b": 4.09, "c": 10.082, "beta": 119.77}, "sites": [["Ra", "2a", 0, 0, 0], ["Ra", "4i", 0.2033, 0, 0.8097], ["Ra", "4i", 0.3936, 0, 0.6071], ["O", "4i", 0.1944, 0, 0.3084], ["O", "4i", 0.3909, 0, 0.0898], ["H", "2c", 0, 0, 0.5]]}}, "values": {"formation_energy_eV_per_atom": -2.042, "energy_above_hull_meV_per_atom": 60, "cohesive_energy_eV_per_atom": 4.14, "band_gap_eV": 0.0, "states_at_fermi_level_per_eV_per_atom": 0.26, "unenhanced_sommerfeld_coefficient_mJ_per_K2_per_mol_of_atoms": 0.62, "density_g_per_cm3": 8.38, "volume_Å3_per_atom": 23.67, "magnetic_order": "none", "formation_energy_with_spin_orbit_eV_per_atom": -2.045, "band_gap_with_spin_orbit_eV": 0.0, "states_at_fermi_level_with_spin_orbit_per_eV_per_atom": 0.27, "dimensions_of_bonding": 3, "is_polar": false, "nearest_neighbours_Å": {"Ra–O": 2.73, "Ra–H": 2.95}, "neighbours": {"Ra1": "6 O (4 at 2.89 and 2 at 2.90 Å) [RaO₆ octahedron]", "Ra2": "5 O (1 at 2.75, 2 at 2.85 and 2 at 2.93 Å) and 1 H at 2.95 Å [RaO₅H octahedron, uneven bonds]", "Ra3": "4 O (2 at 2.73 and 2 at 2.87 Å) and 2 H at 2.98 Å [RaO₄H₂ octahedron, uneven bonds, angles 85 to 96°]", "O1": "6 Ra at 2.73 to 2.93 Å", "O2": "6 Ra at 2.75 to 2.89 Å", "H": "6 Ra (2 at 2.95 and 4 at 2.98 Å)"}, "shortest_distances_of_other_pairs_Å": {"Ra–Ra": 3.94}, "lowest_mixture_of_other_formulas": [{"formula": "RaO", "space_group": "Fm-3m", "share_of_atoms": 0.8, "formation_energy_eV_per_atom": -2.527, "structure_is_by_analogy": true}, {"formula": "RaH2", "space_group": "Pnma", "share_of_atoms": 0.15, "formation_energy_eV_per_atom": -0.536, "structure_is_by_analogy": true}, {"formula": "Ra", "share_of_atoms": 0.05}], "energy_above_that_mixture_meV_per_atom": 60}, "notes_on_the_results": {"notes": ["Through its 6 O, Ra1 shares edges with 12 Ra, and corners with 6 Ra (Ra–O–Ra 179 to 180°). Through its 5 O and 1 H, Ra2 shares edges with 12 Ra, and corners with 6 Ra (Ra–O/H–Ra 174 to 180°). Through its 4 O and 2 H, Ra3 shares edges with 12 Ra, and corners with 6 Ra (Ra–O/H–Ra 174 to 180°).", "The relaxed crystal is itself among the listed phases, one built by analogy with a form of Ba₅O₄H.", "No moments survive from a start with parallel spins."]}, "run_times": {"relaxation_and_ground_state": ["The learned potential PET-MAD, first guess at the structure, which DFT may not use (10 atoms): 11 s on 4 vCPUs (AMD EPYC).", "r²SCAN single point, 2 runs (10 atoms): 25 s (144 k-points, light settings) and 49 s (48 k-points, spin-polarised) on 4 vCPUs (Intel Xeon).", "r²SCAN single point, 2 runs (10 atoms): 18 s (144 k-points, spin-polarised, light settings) and 23 s (400 k-points) on 16 vCPUs (Intel Xeon).", "r²SCAN relaxation (10 atoms, 180 k-points, 6 steps): 27 s on 16 vCPUs (AMD EPYC).", "r²SCAN single point with band energies (10 atoms, 200 k-points, bands at 239 k-points): 19 s on 16 vCPUs (Intel Xeon).", "r²SCAN single point with density of states (10 atoms, 108 k-points, 864-point k-mesh for the density of states): 19 s on 16 vCPUs (Intel Xeon).", "r²SCAN+SOC single point with density of states (10 atoms, 108 k-points, 864-point k-mesh for the density of states): 1.9 min on 16 vCPUs (AMD EPYC).", "Together these used 64 vCPU-minutes."]}}